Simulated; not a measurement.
{"formula": "Mn3Fe2RhAs3", "space_group": "Amm2", "property": "magnetic moments under pressure", "method": {"name": "r²SCAN, from cells of slightly less and more volume with the shape and atoms relaxed, at 0 K", "program": "dft", "known_error": "In our tests of r²SCAN on three strongly magnetic metals, the net moment's fall with pressure was within 12% of the measured one in two of them, but three times too small in YFe₂, and in 29 crystals whose d ln m/d ln V was 1 or more, another meta-GGA found no magnetic order in half, and typically differed by a factor of two in the rest."}, "notes": ["r²SCAN can give V, Cr or Mn moments that are too large, or that the real metal lacks, and may then make it far too soft. In one test, on ten metals in which a third or more of the atoms were of those elements and had at least 1 μB, three bulk moduli were 24 to 43% below the measured ones, and the rest within 18%.", "The remaining notes are on the crystal's structure and ground state.", "r²SCAN puts the magnetic metals Cr, Fe and Co too low in energy beside many of their compounds, so one that has been made can seem unstable, most of all where that element is among its competing phases.", "r²SCAN can give a metal moments that are too large, or that the real one lacks, and can choose the wrong order.", "r²SCAN's large moments on Mn made several metals' volumes over 5% too large in our tests."], "values": {"log_moment_slope_with_log_volume": 0.75, "hydrostatic_bulk_modulus_GPa": 134}, "structure": {"cell": {"a": 3.463, "b": 11.145, "c": 6.496}, "sites": [["Mn", "2a", 0, 0, 0], ["Mn", "4d", 0, 0.2077, 0.4085], ["Fe", "4e", 0.5, 0.1282, 0.7375], ["Rh", "2b", 0.5, 0, 0.3513], ["As", "2a", 0, 0, 0.614], ["As", "4e", 0.5, 0.1676, 0.1063]], "relaxed_in": "r²SCAN", "starting_structure": "a calculated one, made by putting other elements into a structure from the Materials Project or the Crystallography Open Database and relaxing it with the learned potential PET-OMat"}, "ground_state": {"method": "r²SCAN", "program": "dft", "energy_above_hull_meV_per_atom": 57, "magnetic_order": "ferromagnetic"}, "notes_on_the_results": {"notes": ["With 2% less and more volume (steps of 0.02 in ln V), and the shape and atoms relaxed, in the same magnetic order, the pressure changes by +2.79 and −2.59 GPa, which is a bulk modulus of 134 GPa. Each 1% of volume changes a by 0.40%, b by 0.32% and c by 0.27%.", "The integral of the spin density's size, which is 1.80 μB per atom, changes by −1.51% when squeezed and by +1.48% when stretched, so d ln m/d ln V is 0.75. The net moment changes by −0.202 and +0.178 μB per formula unit."]}, "run_times": {"this_property": ["r²SCAN relaxation in a fixed cell, 6 runs (9 atoms, 720 k-points, spin-polarised): from 40 s (2 steps) to 67 s (4 steps) on 16 vCPUs (AMD EPYC), summing to 5.0 min."]}}